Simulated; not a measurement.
{"formula": "Na3CePu2Se6", "space_group": "C2/m", "property": "refractive index and optical absorption", "method": {"name": "r²SCAN+rVV10 by independent particles, moved to HSE06's gap, without excitons, local fields, phonons or spin–orbit coupling", "program": "dft", "known_error": "We have no test on magnets, and in our tests on 54 other crystals with direct gaps over 1.2 eV, it missed the refractive index measured below the gap by 3% on average."}, "notes": ["Spin–orbit coupling, which is left out, splits a partly filled f shell, and may change the gap and this spectrum markedly.", "The onsets share the error of HSE06's gap. We have no test on such magnets, and in our tests on four magnetic dioxides of actinides HSE06 missed the measured gap by 0.3 eV on average.", "The remaining notes are on the crystal's structure and ground state.", "r²SCAN leaves the 4f electron of trivalent Ce at the Fermi level, which can make an insulator a metal. A partly filled 4f shell has several states in r²SCAN, and a calculation can end in one that is up to 0.1 eV per atom above the lowest.", "A partly filled 5f shell has several states in r²SCAN, and a calculation can end in one that is up to 0.1 eV per atom above the lowest, with another gap and another ranking of the magnetic orders.", "r²SCAN puts the filled 5f levels of plutonium too high and the empty ones too low, so the real gap may be much wider than r²SCAN's.", "r²SCAN+rVV10 can choose the wrong magnetic order, or give one to a crystal that really has none."], "caution": "Some of these results are doubtful; see the notes after them.", "values": {"refractive_index_at_long_wavelengths": 2.24, "electronic_permittivity": 5.04, "refractive_index_at_589_nm": 2.35, "refractive_index_at_589_nm_by_polarisation": {"nearly perpendicular to the ab plane": 2.2, "along b": 2.42, "at 4° from a": 2.43}, "birefringence_at_long_wavelengths": 0.179, "birefringence_at_589_nm": 0.237, "abbe_number": null, "onset_of_direct_absorption_at_1_per_μm_eV": 2.43, "onset_above_band_gap_eV": 0.0, "onset_of_direct_absorption_at_10_per_μm_eV": 4.18, "direct_absorption_at_589_nm_per_μm": 0, "efficiency_of_an_ideal_solar_cell_0.5_μm_thick_by_direct_absorption_percent": 7.4}, "structure": {"cell": {"a": 7.392, "b": 12.725, "c": 7.244, "beta": 109.72}, "sites": [["Na", "2a", 0, 0, 0], ["Na", "4g", 0, 0.3337, 0], ["Ce", "2d", 0, 0.5, 0.5], ["Pu", "4h", 0, 0.1667, 0.5], ["Se", "4i", 0.2419, 0, 0.7378], ["Se", "8j", 0.2474, 0.3313, 0.7378]], "relaxed_in": "r²SCAN+rVV10", "starting_structure": "a calculated one from the Alexandria database"}, "ground_state": {"method": "r²SCAN+rVV10", "program": "dft", "energy_above_hull_meV_per_atom": 0, "magnetic_order": "antiferromagnetic"}, "notes_on_the_results": {"notes": ["Every transition is moved up by 2.06 eV, which makes the least direct gap 2.43 eV, as in HSE06. That is also its band gap.", "The transition across r²SCAN+rVV10's least direct gap is forbidden or nearly so: its Kane energy 2|p|²/m is under 0.01 eV. The first transition at that point whose mean Kane energy is 1 eV or more lies 3.00 eV higher.", "Some polarisation reaches 1 per μm at 2.43 eV, and each has done so by 2.72 eV. But they don't all reach it at once until 3.12 eV.", "Up to 9 eV, the mean ε₂, smoothed by 0.1 eV, has peaks of 0.81 at 3.3 eV, 3.6 at 4.6 eV and 6.2 at 6.2 eV.", "The mean index rises by 0.0581 from 656 to 486 nm, for an Abbe number of 23.3, which doesn't count, since the crystal absorbs at or near those wavelengths.", "Sunlight (AM1.5G) offers 7.1 mA/cm² above the band gap of 2.43 eV, of which a film 500 nm thick on a mirror, with no reflection at its front, absorbs 3.8. With only the radiative loss of a perfect absorber with that gap, a film's efficiency would be 7.4%. That is as uncertain as the absorption near the edge.", "The shift exceeds the gap that it corrects, so the strength of the absorption near the edge is uncertain. Where that absorption is strong, the index is uncertain too, even at long wavelengths. In a magnet one shift for all transitions is crude, and those within an ion's own shell, which colour many such crystals, are missing. With Pu, spin–orbit coupling could lower the edge by anything from almost nothing to about 1.2 eV, and no value from this spectrum is corrected for that. If p, d or f levels of Pu form a band edge, spin–orbit coupling mixes them, which can brighten a weak or forbidden transition, though not one that parity forbids, and can shrink the spread between polarisations. r²SCAN+rVV10 misplaces the f levels of Ce and Pu, so the transitions from or to them are unreliable.", "The remaining notes are on the crystal's structure and ground state.", "The ground state's moments on plutonium are the spins alone, without the orbital moments that spin–orbit coupling brings. The real moments on plutonium, and their order, may be quite different, or they may vanish.", "The ground state's band edges weren't searched for again with spin–orbit coupling, so its gap with that may be too wide."]}, "run_times": {"this_property": ["HSE06 single point with band energies, with its SCF unconverged, 2 runs (24 atoms, 12 k-points, bands at 7 k-points, spin-polarised): 4.0 to 7.4 min each on 32 vCPUs.", "PBEsol+U single point, 2 runs (24 atoms, 4 k-points, spin-polarised): 11 to 63 s each on 4 vCPUs (AMD EPYC).", "PBEsol+U search for the lowest filling of the orbitals (24 atoms, 4 k-points, spin-polarised, light settings): 3.8 min on 4 vCPUs (AMD EPYC).", "HSE06 single point with band energies (24 atoms, 12 k-points, bands at 7 k-points, spin-polarised): 11 min on 32 vCPUs (AMD EPYC).", "r²SCAN+rVV10 single point with independent-particle optics, 2 runs (24 atoms, 75 k-points, spin-polarised): 4.3 min (1 k-point for the optics, 103 empty bands) and 69 min (187 empty bands, k·p interpolation between the k-points) on 16 vCPUs (Intel Xeon).", "Together these used 32 vCPU-hours."]}}